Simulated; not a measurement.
{"formula": "NiCu3", "space_group": "P6_3/mmc", "property": "relaxed structure and formation energy", "method": {"name": "r²SCAN", "program": "dft", "known_error": "On alloys and other crystals with few anions or none in our tests, it missed measured formation enthalpies by 0.05 eV per atom and volumes by 1.5% on average. Its competing phases and elements may have used one too. Put on one zero, their energies agreed within 0.13 meV per atom in nine of ten, but about one magnetic run in fifty ended in another state."}, "notes": ["A learned potential took the relaxation's first steps, and DFT finished it. No distortion of lower symmetry was looked for, except any that an order of spins or orbitals brings, so the crystal may be unstable against one.", "The hull is built from a list of measured and predicted phases of these elements, in the same method. Most of those were relaxed by a learned potential and then loosely by DFT, which in a few left the potential's cell as it was.", "In our tests the cohesive energies of 22 transition metals missed by 0.4 eV per atom on average, and a compound carries its elements' errors in proportion.", "The states at the Fermi level are averaged over about 0.1 eV.", "The formation energy is relative to ferromagnetic fcc Ni and fcc Cu."], "caution": "Some of these results are doubtful; see the notes after them.", "values": {"formation_energy_eV_per_atom": 0.04, "energy_above_hull_meV_per_atom": 40, "cohesive_energy_eV_per_atom": 4.04, "band_gap_eV": 0.0, "states_at_fermi_level_per_eV_per_atom": 0.47, "unenhanced_sommerfeld_coefficient_mJ_per_K2_per_mol_of_atoms": 1.11, "density_g_per_cm3": 9.28, "volume_Å3_per_atom": 11.15, "magnetic_order": "none", "dimensions_of_bonding": 3, "is_polar": false, "nearest_neighbours_Å": {"Cu–Cu": 2.49, "Ni–Cu": 2.5}, "neighbours": {"Ni": "12 Cu (6 at 2.50 and 6 at 2.51 Å) [anticuboctahedron]", "Cu": "8 Cu (2 at 2.49, 4 at 2.51 and 2 at 2.52 Å) and 4 Ni (2 at 2.50 and 2 at 2.51 Å) [anticuboctahedron]"}, "shortest_distances_of_other_pairs_Å": {"Ni–Ni": 3.55}, "lowest_mixture_of_other_formulas": [{"formula": "Cu", "share_of_atoms": 0.75}, {"formula": "Ni", "share_of_atoms": 0.25}], "energy_above_that_mixture_meV_per_atom": 40}, "measured": ["Measured on Cu0.75Ni0.25 (alloy, Fm-3m): band gap 0 eV (metallic, no gap)."], "structure": {"cell": {"a": 5.014, "c": 4.097}, "sites": [["Ni", "2c", "1/3", "2/3", 0.25], ["Cu", "6h", 0.8325, 0.665, 0.25]], "relaxed_in": "r²SCAN", "before_relaxation": {"source": "a calculated one from the Alexandria database", "space_group": "P6_3/mmc", "cell": {"a": 5.071, "c": 4.169}, "sites": [["Ni", "2c", "1/3", "2/3", 0.25], ["Cu", "6h", 0.8324, 0.6648, 0.25]]}}, "notes_on_the_results": {"notes": ["Another structure of this formula, one built by analogy with a form of PdCu₃, in space group P4/mmm, lies 15 meV per atom below the crystal. That structure has a formation energy of 0.025 eV per atom and 11.1 Å³ per atom, and is listed with 28 atoms in its primitive cell. On its own mesh of k-points, that structure's gap is zero in r²SCAN.", "No lower state came from starting with parallel or opposed spins."]}, "run_times": {"relaxation_and_ground_state": ["The learned potential PET-OMat, first guess at the structure, which DFT may not use (8 atoms): 12 s on 4 vCPUs (AMD EPYC).", "r²SCAN single point, 10 runs (8 atoms): from 7 s (441 k-points, light settings) to 15 s (1,200 k-points) on 4 vCPUs (AMD EPYC), summing to 98 s.", "r²SCAN single point, 4 runs (16 atoms, spin-polarised, light settings): from 9 s (245 k-points) to 31 s (216 k-points) on 16 vCPUs (AMD EPYC), summing to 79 s.", "r²SCAN relaxation (8 atoms, 576 k-points, 7 steps): 18 s on 4 vCPUs (AMD EPYC).", "r²SCAN relaxation (8 atoms, 1,200 k-points, 4 steps): 10 s on 16 vCPUs (AMD EPYC).", "r²SCAN single point with band energies (8 atoms, 640 k-points, bands at 209 k-points): 15 s on 4 vCPUs (AMD EPYC).", "Together these used 33 vCPU-minutes."]}}